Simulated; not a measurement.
{"formula": "Cr4PtGa17", "space_group": "F-43m", "property": "Bader charges", "method": {"name": "r²SCAN, with Bader's analysis of the density", "program": "our DFT code", "known_error": "In our tests on over 100 crystals, our DFT code's and VASP's mean charges of an element differed by 0.01 e in the median, and by about 0.3 e at most, in perchlorates, where our DFT code's match a calculation with all the electrons."}, "notes": ["Sites are numbered by element in the order of the structure's list, and are given only where an element's atoms differ by 0.05 e or more.", "A Bader charge is not an oxidation state: in a salt it's usually smaller, and in an alloy it also counts how the atoms share the space.", "Our own script averages the atoms' charges, and gives any maximum of the density on a bond between two like atoms of a non-metal or metalloid to those atoms.", "Electrons between the atoms, as in an electride, count as an atom's unless the density has a maximum there.", "The values leave out spin–orbit coupling.", "The remaining notes are on the crystal's structure and ground state.", "r²SCAN puts the magnetic metals Cr, Fe and Co too low in energy beside many of their compounds, so one that has been made can seem unstable, most of all where that element is among its competing phases.", "r²SCAN can give a metal moments that are too large, or that the real one lacks, and can choose the wrong order."], "caution": "The crystal's structure or ground state is in some doubt; see the notes after the results.", "values": {"mean_charges_e": {"Cr": 0.32, "Pt": -1.31, "Ga": 0.0}, "charges_of_unlike_sites_e": {"Ga1": -0.07, "Ga2": -0.24, "Ga3": 0.2, "Ga4": -0.03}, "mean_basin_volumes_Å3": {"Cr": 12.0, "Pt": 24.7, "Ga": 17.0}}, "structure": {"cell": {"a": 11.317}, "sites": [["Cr", "16e", 0.5945, 0.5945, 0.5945], ["Pt", "4a", 0, 0, 0], ["Ga", "4c", 0.25, 0.25, 0.25], ["Ga", "16e", 0.3724, 0.3724, 0.3724], ["Ga", "24f", 0.216, 0, 0], ["Ga", "24g", 0.5665, 0.25, 0.25]], "relaxed_in": "r²SCAN", "starting_structure": "a calculated one from the Open Quantum Materials Database"}, "ground_state": {"method": "r²SCAN", "program": "our DFT code", "energy_above_hull_meV_per_atom": 39, "magnetic_order": "antiferromagnetic", "kind_of_order_is_decided_in_this_method": false}, "notes_on_the_results": {"notes": ["The remaining notes are on the crystal's structure and ground state.", "The magnetic order is undecided, since the lowest states are too close to rank with confidence."]}, "run_times": {"this_property": ["Our DFT code, r²SCAN single point with Bader charges (22 atoms, 6×6×6 k-mesh, spin-polarised): 4.1 min on 16 vCPUs (Intel Xeon)."]}}